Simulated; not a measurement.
{"formula": "RaPb4S5", "space_group": "Immm", "property": "spin–orbit splittings at the band edges", "method": {"name": "r²SCAN with spin–orbit coupling", "program": "dft", "known_error": "In our tests on 11 semiconductors with no atom heavier than tellurium, r²SCAN's split-off energies were typically 5% under the measured ones (in Carrier and Wei, arXiv:cond-mat/0403409), while its gaps are usually too narrow, and its spin splittings have had only one test against measurement (Sakano et al., arXiv:1205.3005)."}, "notes": ["The bands, and so the gap, were made self-consistent with spin–orbit coupling, with no atom moved.", "The crystal has an inversion, which with time reversal keeps every level twofold, so no band's spins are split.", "The ground state's gap with the coupling is from another run, whose band edges were sought in another way.", "Coordinates of k are in the reciprocal axes of the conventional cell.", "The remaining notes are on the crystal's structure and ground state.", "Nearly all the compounds of Ra from which the hull is built are copies of like elements' compounds, so a missing competing phase is likelier than usual.", "Without spin–orbit coupling, the gap in r²SCAN+rVV10 of a compound of Pb, Bi or Po can be far wider than the real one, as it is in PbTe and Bi₂Te₃.", "With spin–orbit coupling a gap in r²SCAN+rVV10 is usually too narrow, so it needn't be nearer the real one than the gap without."], "structure": {"cell": {"a": 4.271, "b": 6.098, "c": 21.562}, "sites": [["Ra", "2a", 0, 0, 0], ["Pb", "4i", 0, 0, 0.2032], ["Pb", "4i", 0, 0, 0.3966], ["S", "2d", 0.5, 0, 0.5], ["S", "4j", 0.5, 0, 0.1106], ["S", "4j", 0.5, 0, 0.3033]], "relaxed_in": "r²SCAN+rVV10", "starting_structure": "a guess, made by putting other elements into another crystal's structure, with its cell estimated from like compounds, by learned potentials and a fit to DFT's volumes"}, "values": {"r²SCAN_gap_without_the_coupling_eV": 1.35, "r²SCAN_gap_with_the_coupling_eV": 0.75, "valence_top_at": "zone-boundary point k = (0.5, 0.5, 0.5)", "conduction_bottom_at": "near k = (0, 0.44, 0)", "valence_spin_splitting_meV": 0, "valence_spin_splitting_coefficient_α_eV_Å": 0, "conduction_spin_splitting_meV": 0, "conduction_spin_splitting_coefficient_α_eV_Å": 0}, "ground_state": {"method": "r²SCAN+rVV10", "program": "dft", "energy_above_hull_meV_per_atom": 23, "magnetic_order": "none"}, "notes_on_the_results": {"notes": ["Without the coupling, neither edge is a threefold level that lies clear of the other bands, so no split-off energy is given."]}, "run_times": {"this_property": ["r²SCAN single point, 2 runs (10 atoms): 13 s (36 k-points) and 33 s (200 k-points) on 4 vCPUs (Intel Xeon).", "r²SCAN single point with band energies, 4 runs (10 atoms, 36 k-points): from 23 s (bands at 17 k-points) to 33 s (bands at 47 k-points) on 4 vCPUs (Intel Xeon), summing to 1.9 min.", "r²SCAN+SOC single point with band energies (10 atoms, 36 k-points, with a search for the band edges over many further k-points): 6.3 min on 16 vCPUs (Intel Xeon).", "Together these used 1.9 vCPU-hours."]}}